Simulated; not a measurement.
{"formula": "GaAlO3", "space_group": "C2/m", "property": "point defect", "of": {"defect": "Al vacancy"}, "method": {"name": "r²SCAN supercell at one k-point, searched from several starting structures in PBEsol, corrected for its size, and set against HSE06's band edges, with the energies of the states that are stable or nearly so from a larger supercell of 190 atoms", "program": "VASP 6.6.1, with our DFT code for the band edges and the permittivity, and pydefect 0.10.1 for the correction", "known_error": "This sort of defect wasn't checked systematically, but donors' levels deeper than 0.1 eV were 0.4 eV from measured ones on average, and anion vacancies' 0.6 eV, and localised holes were up to 0.8 eV too deep; formation energies were 0.5 eV off for Schottky and Frenkel pairs, nearly all in halides, and a like calculation of neutral oxygen vacancies was 0.8 eV off; those tests had no larger supercell."}, "notes": ["Charges from +3 to −3 were calculated, in a supercell of 100 atoms whose images lie 10.3 Å apart. There, at one mean-value k-point, away from Γ, VASP relaxed 55 defect structures with PBEsol, and then, with r²SCAN, the best at each charge that the defect held. A relaxation stops, often at its first step in the second functional, once it is predicted to gain under 4 meV more in the first or 8 meV in the second, and that gain is counted. One that runs out of steps may have up to 50 meV left. The size correction (after Kumagai and Oba) uses a static permittivity of 8.4 to 11.1 by axis.", "At a charge of −1 or above, the vacancy's holes can bond the anions around it in many ways. So further starting structures brought those anions together, or moved one towards the empty site. The most promising new structures, if any, were also relaxed in r²SCAN, and count where it finds them clearly lower. A still lower one isn't ruled out.", "The remaining notes are on the crystal's structure and ground state.", "The gap in r²SCAN is typically 20 to 30% too narrow, by our tests."], "caution": "Some of these results are doubtful; see the notes after them.", "values": {"host_band_gap_eV": 5.14, "stable_charges": null, "transition_levels": [{"charges": "-1/-2", "above_valence_band_eV": null, "below_conduction_band_eV": null}, {"charges": "-2/-3", "above_valence_band_eV": 2.77, "below_conduction_band_eV": 2.37, "kind": "hole localised at the defect"}], "formation_energy_with_fermi_level_at_valence_band_top_eV": {"+1": 5.7, "-1": null, "-2": 9.54, "-3": 12.31}, "formation_energy_with_fermi_level_in_mid_gap_eV": 4.4, "growth_for_these_energies": {"favours_the_defect": "most", "chemical_potentials_from_elements_at_0_K_eV": {"Al": -6.62}, "in_equilibrium_with": ["O₂ gas at 1000 K and 1 bar", "solid Al₂O₃ from the Materials Project"]}, "opposite_growth": {"chemical_potentials_from_elements_at_0_K_eV": {"Al": -3.23}, "in_equilibrium_with": ["solid Al₂O₃ from the Materials Project", "solid Ga₂O₃ from the Materials Project", "solid GaO from our own calculations"], "adds_to_formation_energy_eV": 3.39}, "unpaired_electrons": {"-2": 1, "-3": 0}, "capture_of_a_carrier": {"charge_before": -2, "captures": "electron", "zero_phonon_line_eV": 2.37, "relaxation_energy_eV": 1.17, "mean_phonon_energy_meV": 66, "huang_rhys_factor": 17.6, "classical_barrier_to_nonradiative_capture_eV": 0.31, "emission_peak_if_radiative_eV": 1.2, "emission_width_at_300_K_eV": 0.71}}, "structure": {"cell": {"a": 12.003, "b": 2.954, "c": 5.724, "beta": 104.26}, "sites": [["Ga", "4i", 0.0915, 0, 0.2969], ["Al", "4i", 0.3399, 0, 0.1816], ["O", "4i", 0.1651, 0, 0.6174], ["O", "4i", 0.1751, 0, 0.0611], ["O", "4i", 0.4988, 0, 0.2409]], "relaxed_in": "r²SCAN", "starting_structure": "an ordered model of a disordered alloy, made by putting other elements into a structure from the Materials Project or the Crystallography Open Database and relaxing it with the learned potential PET-OMat"}, "ground_state": {"method": "r²SCAN", "program": "our DFT code", "energy_above_hull_meV_per_atom": 2, "magnetic_order": "none"}, "notes_on_the_results": {"notes": ["Aligned by the mean electrostatic potential, HSE06's valence-band top lies 0.88 eV below r²SCAN's, and its conduction-band bottom 0.28 eV above r²SCAN's, whose gap is 3.97 eV with the supercell's settings. Unless it is said below, a deep level stays put while those edges move, so its depth changes by that edge's shift.", "With r²SCAN, VASP also relaxed the states that are stable or nearly so in a larger supercell, of 190 atoms whose images lie 13.1 Å apart, and corrected them likewise. That changed their energies by −0.02 eV at +1, −0.06 eV at −2 with the hole trapped and −0.09 eV at −3. The results include those changes, while the structures, the relaxation that follows a capture and any other state's energy are the first cell's. Counting from the valence-band top, the first cell alone gave (+1/−2) unsettled at 1.29 eV; (−2/−3) at 2.79 eV.", "At the level (−2/−3) the hole is localised on a single O (one with 1 Al and 1 Ga neighbours). Its energy is taken from the orbital that it empties, in the distorted cell with that orbital filled, since r²SCAN would spread it out, and moves with the valence-band top from r²SCAN to HSE06.", "At a charge of −3, its 6 nearest O (at first 1.85 to 2.01 Å away) move by up to 0.4 Å outwards. At a charge of +1, one O atom nearby moves 1.8 Å, into the empty site, and then has 2 O at 1.42 to 1.52 Å. At a charge of −2 the defect has the localised hole. 81% of its orbital is on one O. The O's bond to Ga, of 1.79 Å, lengthens by 0.07 Å, and its bond to Al, of 1.82 Å, lengthens by 0.10 Å.", "These energies put the crystal 2 meV per atom above its competing phases of other formulas, which is within the functional's error, so it is taken as level with them, which narrows the chemical potentials' range or fixes them.", "At a charge of −2 the defect can capture an electron from the conduction-band bottom, which frees 2.37 eV. The atoms then move, by 3.4 amu^½ Å in mass-weighted distance, and give 1.17 eV to phonons, so the emission peaks at 1.20 eV. Of that relaxation, 0.42 eV is the correction for the cell's size, mostly for the ions' polarisation beyond it. The motion and its forces are only those within the cell. By the forces that set off that motion, the phonons' mean energy is 66 meV, and so the Huang–Rhys factor is 18. That makes the band 0.66 eV wide at half its height in the cold, and 0.71 eV at 300 K. The two states' parabolas cross 0.31 eV up, which is the classical barrier to capture without light. Any error in HSE06's gap passes into these energies. Stiff modes rule the phonons' mean energy, so the Huang–Rhys factor is a lower bound. In our tests in GaN, this method's emission peaks were 0.15 to 0.9 eV too low.", "These further numbers aren't settled. States at a charge of +2, 0 and −1 aren't counted, since this method can't put a further, loosely held hole on the same footing as the trapped first one. If they are counted, then by r²SCAN's own states, at +3, +2, +1, 0, −1, −2 and −3, without the trapped one, (+2/+1) lies 0.59 eV above the valence-band top, (+1/0) lies 0.98 eV above the valence-band top, (0/−1) lies 1.38 eV above the valence-band top and (−1/−2) lies 1.98 eV above the valence-band top.", "With the Fermi level at the valence-band top, Ga on Al's site and a distant vacancy of Ga together cost 2.4 eV less, so there this vacancy may turn into such a pair. By this method a hole also traps itself in the perfect crystal, by 0.63 eV, so no more than the rest of its depth binds it to the defect. Whether a charge more positive than −1 is stable isn't known, since that turns on an energy that this method can't give.", "These numbers aren't settled, and are only for information. The charges that came out stable are +1, −2 and −3. With the Fermi level at the valence-band top, the formation energy came out at 9.29 eV or less at a charge of −1. A bound isn't a run's energy, but that of the next charge with a weakly bound carrier added. Counted from the valence-band top, the runs put the level (+1/−2) at 1.28 eV.", "O₂ is taken as no richer than at 1000 K and 1 bar, and all else is at 0 K. With the Fermi level less than 1.04 eV below the conduction-band bottom its energy is below zero, so it would form until it had pushed the Fermi level back.", "The size correction reaches 2.4 eV in the first supercell, so the energy at a charge of −3 is less sure. Only the nearest neighbours are listed, so longer bonds may be left out. HSE06 often makes so wide a gap too narrow, by a few tenths of an eV or, in the widest, by over 2 eV, so levels may lie further from one edge or both than is given, and one just inside the true gap may be missed. The edges' error also passes into the formation energies of charged states, and of those with a shallow or localised carrier."]}, "run_times": {"this_property": ["Our DFT code, r²SCAN single point (10 atoms, 96 k-points): 6 s on 4 vCPUs (AMD EPYC).", "Our DFT code, HSE06 single point with band energies (10 atoms, 80 k-points, bands at 3 k-points): 32 s on 16 vCPUs (AMD EPYC).", "Our DFT code, r²SCAN single point with band energies (10 atoms, 200 k-points, bands at 4 k-points): 9 s on 4 vCPUs (AMD EPYC).", "Our DFT code, r²SCAN DFPT Γ-point phonons, permittivity and Born charges with their ground state (10 atoms, 96 k-points, further k-points of its own for the field's response): 14 s on 16 vCPUs (AMD EPYC).", "pydefect, finite-size charge corrections, 71 runs: 1 to 3 s each on 4 vCPUs, summing to 2.8 min.", "Its runs, timed or not, include those on the perfect crystal, and any on an element, but not those behind its hull of competing phases."]}}